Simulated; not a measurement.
{"formula": "YScIrPd", "space_group": "F-43m", "property": "plasma frequency and Fermi velocity", "method": {"name": "r²SCAN", "program": "The DFT code and BoltzTraP2 26.3.1", "known_error": "In our tests on 28 metals, its plasma frequencies missed the measured ones by 13% in the median and were mostly too high, most of all in the magnets Fe and FeSn, at 1.7 and 2.6 times the measured."}, "notes": ["BoltzTraP2 interpolated the bands from 220 irreducible k-points. The sums over the Fermi surface are at 300 K, without spin–orbit coupling. The plasma frequency is Drude's, unscreened. All electrons are taken to have one mean free path λ, which isn't calculated. Correlations that make electrons heavier are left out."], "structure": {"cell": {"a": 6.71}, "sites": [["Y", "4a", 0, 0, 0], ["Sc", "4b", 0.5, 0.5, 0.5], ["Ir", "4c", 0.25, 0.25, 0.25], ["Pd", "4d", 0.75, 0.75, 0.75]], "relaxed_in": "r²SCAN", "starting_structure": "a calculated one from the Alexandria database"}, "values": {"plasma_frequency_eV": 5.62, "rms_fermi_velocity_1e5_m_per_s": 6.95, "resistivity_times_mean_free_path_1e-16_ohm_m2": 11.0}, "ground_state": {"method": "r²SCAN", "program": "dft", "energy_above_hull_meV_per_atom": 79, "magnetic_order": "none"}, "notes_on_the_results": {"notes": ["On their own k-mesh, these sums have 0.47 states per eV and atom at the Fermi level."]}, "run_times": {"this_property": ["r²SCAN single point with band energies, 5 runs (4 atoms, 9×9×9 k-mesh): from 9 s (bands at 45 k-points) to 45 s (bands at 320 k-points) on 4 vCPUs (Intel Xeon), summing to 1.9 min.", "BoltzTraP2, band interpolation and Boltzmann transport, 3 runs (4 atoms, 3 bands): from 10 s (45 irreducible k-points) to 10 s (220 irreducible k-points) on 4 vCPUs (AMD EPYC), summing to 30 s.", "Together these used 9.6 vCPU-minutes."]}}